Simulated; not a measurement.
{"formula": "Mg2MoB6", "space_group": "P6/mmm", "property": "orbital make-up of the electronic states", "method": {"name": "r²SCAN, with Löwdin's projections of the states", "program": "our DFT code", "known_error": "In our tests on 61 crystals, our DFT code and VASP agreed within 0.05 eV on a centre and 1 point on a share nine times in ten, but another choice of orbitals often changes a share by 10 to 60% of itself, and typically moves a centre by 0.1 eV, or by 0.3 for an early metal's d and 0.7 for a metal's p."}, "notes": ["Our DFT code projects the states on free atoms' orbitals, made orthogonal by Löwdin's method, and our own script averages over energy, so counts and shares are approximate.", "A shell's centre is the mean energy of the middle 80% of its filled states, over all its element's atoms, and its marks are the means around their 10% and 90% points. Its count includes its share of the bonds, so a formally empty shell has one too.", "Energies are from the Fermi level, and states are counted down to −17 eV. A shell may have gaps between its marks, so its centre is a mean and needn't be a level. Weight in a distant band can pull a mark far out, and the centre too.", "Densities of states are of both spins, and are converged to about 5%, except beside narrow peaks and in dips. Those at the Fermi level are averaged over about 0.1 eV, so beside a steep edge they take in its tail.", "The rest of the states lies in shells that aren't named, such as most elements' outer s, or in no orbital, as between the atoms. Most metals' empty p shells aren't projected on, so their neighbours' counts and shares take in part of that weight."], "caution": "The crystal's structure or ground state is in some doubt; see the notes after the results.", "structure": {"cell": {"a": 5.295, "c": 3.342}, "sites": [["Mg", "2c", "1/3", "2/3", 0], ["Mo", "1a", 0, 0, 0], ["B", "6k", 0.3295, 0, 0.5]], "relaxed_in": "r²SCAN", "starting_structure": "a calculated one from the Alexandria database"}, "values": {"filled_shells": {"Mo 4d": {"electrons_per_atom": 5.1, "centre_eV": -3.41, "lower_mark_eV": -8.2, "upper_mark_eV": -0.6}, "B 2p": {"electrons_per_atom": 2.8, "centre_eV": -4.63, "lower_mark_eV": -9.5, "upper_mark_eV": -1.4}}, "states_at_the_fermi_level_per_eV_per_atom": 0.13, "mean_states_per_eV_per_atom_in_ranges_from_the_fermi_level": {"−1.5 to 0 eV": 0.22, "−0.3 to 0 eV": 0.2, "0 to 0.3 eV": 0.1, "0 to 1.5 eV": 0.15}, "shares_at_the_fermi_level_percent": {"B 2p": 49, "Mo 4d": 46, "the rest": 5}, "states_at_the_fermi_level_per_eV_per_atom_of_its_element": {"Mo 4d": 0.55, "B 2p": 0.099}}, "ground_state": {"method": "r²SCAN", "program": "our DFT code", "energy_above_hull_meV_per_atom": 0, "magnetic_order": "antiferromagnetic"}, "notes_on_the_results": {"notes": ["Within 1.5 eV of the Fermi level the density of states, per eV and atom and averaged over about 0.1 eV, is highest (0.34) at −0.40 eV. It stays above half of that from −1.23 to −0.08 eV. Within 1.5 eV of the Fermi level it is lowest (0.032) at the upper end of that range.", "The remaining notes are on the crystal's structure and ground state.", "Only some starts reach its moments, and DFT often gives such a metal moments that the real one lacks, so this one's may not be real."]}, "run_times": {"this_property": ["Our DFT code, r²SCAN single point with density of states (36 atoms, 252 k-points, 1,573-point k-mesh for the density of states, spin-polarised): 3.0 min on 16 vCPUs (AMD EPYC)."]}}